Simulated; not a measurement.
{"formula": "In2Ti6Si2O(PO4)12", "space_group": "R-3", "property": "relaxed structure and formation energy", "method": {"name": "r²SCAN", "program": "dft", "known_error": "On oxides and halides in our tests, it missed measured formation enthalpies by 0.07 eV per atom and volumes by 1% on average. Its competing phases and elements may have used any of our builds. Put on one zero, their energies agreed within 0.13 meV per atom in nine of ten, but about one magnetic run in fifty ended in another state."}, "notes": ["A learned potential took the relaxation's first steps, and DFT finished it. No distortion of lower symmetry was looked for, except any that an order of spins or orbitals brings, so the crystal may be unstable against one.", "The hull is built from a list of measured and predicted phases of these elements, in the same method. Most of those were relaxed by a learned potential and then loosely by DFT, which in a few left the potential's cell as it was.", "In our tests the cohesive energies of 22 transition metals missed by 0.4 eV per atom on average, and a compound carries its elements' errors in proportion.", "A label such as Ti1 counts that element's sites, in the structure's order.", "Our list of phases has no other structure of this formula, so none was compared.", "The relaxed crystal is itself among the listed phases, one from the Materials Project.", "In a wide-gap oxide of Ti, V, Nb, Ta, Mo or W, the gap in r²SCAN is typically 0 to 15% below the measured edge of absorption, by our tests."], "values": {"formation_energy_eV_per_atom": -2.678, "energy_above_hull_meV_per_atom": 0, "cohesive_energy_eV_per_atom": 5.81, "band_gap_eV": 3.2, "gap_is_direct": true, "least_direct_gap_eV": 3.2, "density_g_per_cm3": 3.08, "volume_Å3_per_atom": 13.15, "magnetic_order": "none", "dimensions_of_bonding": 3, "is_polar": false, "nearest_neighbours_Å": {"P–O": 1.5, "Si–O": 1.6, "Ti–O": 1.83, "In–O": 2.08}, "neighbours": {"In": "6 O (3 at 2.08 and 3 at 2.22 Å) [InO₆ octahedron, angles 71 to 102°]", "Ti1 and Ti3": "6 O at 1.88 to 1.98 Å [TiO₆ octahedron, angles 87 to 94°]", "Ti2": "6 O (3 at 1.83 and 3 at 2.13 Å) [TiO₆ octahedron, uneven bonds, angles 74 to 98°]", "Si": "4 O (1 at 1.60 and 3 at 1.61 Å) [SiO₄ tetrahedron]", "P1 and P2": "4 O at 1.50 to 1.57 Å", "O1": "2 Si at 1.60 Å (180° apart)", "O2, O3, O5, O8 and O9": "1 P at 1.50 to 1.57 Å and 1 Ti at 1.83 to 1.98 Å (P–O–Ti 147 to 165°)", "O4": "1 P at 1.57 Å and 1 Si at 1.61 Å (P–O–Si 144°)", "O6": "1 P at 1.55 Å, 1 Ti at 2.13 Å and 1 In at 2.22 Å", "O7": "1 P at 1.52 Å and 1 In at 2.08 Å (P–O–In 138°)"}, "shortest_distances_of_other_pairs_Å": {"In–Ti": 3.17, "Si–Si": 3.19}, "lowest_mixture_of_other_formulas": [{"formula": "TiP2O7", "space_group": "P2_1/c", "share_of_atoms": 0.563, "formation_energy_eV_per_atom": -2.691, "structure_is_by_analogy": true}, {"formula": "Ti2O(PO4)2", "space_group": "C2/m", "share_of_atoms": 0.183, "formation_energy_eV_per_atom": -2.845, "structure_is_by_analogy": true}, {"formula": "InPO4", "space_group": "Cmcm", "share_of_atoms": 0.169, "formation_energy_eV_per_atom": -2.253, "structure_is_from": "the Materials Project"}, {"formula": "SiO2", "space_group": "P3_221", "share_of_atoms": 0.085, "formation_energy_eV_per_atom": -3.021, "structure_is_from": "the Materials Project"}], "energy_above_that_mixture_meV_per_atom": -5}, "structure": {"cell": {"a": 8.499, "c": 44.765}, "sites": [["In", "6c", 0, 0, 0.3271], ["Ti", "6c", 0, 0, 0.1563], ["Ti", "6c", 0, 0, 0.2563], ["Ti", "6c", 0, 0, 0.4305], ["Si", "6c", 0, 0, 0.0357], ["P", "18f", 0.0013, 0.2859, 0.7928], ["P", "18f", 0.0008, 0.295, 0.6226], ["O", "3a", 0, 0, 0], ["O", "18f", 0.0005, 0.187, 0.4531], ["O", "18f", 0.0038, 0.1881, 0.5962], ["O", "18f", 0.0167, 0.184, 0.951], ["O", "18f", 0.0316, 0.2016, 0.7637], ["O", "18f", 0.0387, 0.1909, 0.2903], ["O", "18f", 0.0399, 0.2371, 0.6524], ["O", "18f", 0.0578, 0.8479, 0.8675], ["O", "18f", 0.061, 0.8531, 0.1823]], "relaxed_in": "r²SCAN", "before_relaxation": {"source": "a calculated one from the Materials Project", "space_group": "R-3", "cell": {"a": 8.587, "c": 45.224}, "sites": [["In", "6c", 0, 0, 0.3271], ["Ti", "6c", 0, 0, 0.156], ["Ti", "6c", 0, 0, 0.256], ["Ti", "6c", 0, 0, 0.4305], ["Si", "6c", 0, 0, 0.0356], ["P", "18f", 0.0009, 0.2861, 0.7929], ["P", "18f", 0.0012, 0.2945, 0.6224], ["O", "3a", 0, 0, 0], ["O", "18f", 0.0025, 0.1874, 0.4534], ["O", "18f", 0.0033, 0.188, 0.596], ["O", "18f", 0.0134, 0.182, 0.9509], ["O", "18f", 0.0296, 0.2002, 0.764], ["O", "18f", 0.0366, 0.1905, 0.2901], ["O", "18f", 0.0394, 0.2365, 0.6522], ["O", "18f", 0.0546, 0.8464, 0.8679], ["O", "18f", 0.0573, 0.8501, 0.1819]]}}, "notes_on_the_results": {"notes": ["Through its 6 O, In shares a face with 1 Ti, and corners with 6 P. Through their 6 O, Ti1 and Ti3 each share corners with 6 P. Through its 6 O, Ti2 shares a face with 1 In, and corners with 6 P. Through its 4 O, Si shares corners with 1 Si (Si–O–Si 180°) and 3 P. Through its 4 O, P1 shares corners with 4 Ti. Through its 4 O, P2 shares corners with 2 In, 2 Ti and 1 Si.", "The formation energy is relative to tetragonal In, ω-Ti (lower in r²SCAN than its usual form), diamond Si, black P (measured enthalpies usually start from red P or else from white P, which lies higher) and O₂ molecules.", "No moments survive from a start with parallel spins.", "The band gap is direct, at Γ. The valence bands are as high at the zone-boundary point k = (0, 0, 1.5), to within 0.01 eV. The conduction bands are as low at the zone-boundary point k = (0, 0.5, 1), to within 0.01 eV. Here k is in the reciprocal axes of the conventional cell."]}, "run_times": {"relaxation_and_ground_state": ["The learned potential PET-MAD, first guess at the structure, which DFT may not use (71 atoms): 17 s on 4 vCPUs (Intel Xeon).", "r²SCAN single point, 2 runs (71 atoms): 15 s (16 k-points, spin-polarised) and 15 s (49 k-points) on 16 vCPUs (AMD EPYC).", "r²SCAN relaxation (71 atoms, 16 k-points, 9 steps): 16 s on 16 vCPUs (AMD EPYC).", "r²SCAN single point with band energies, 2 runs (71 atoms, 16 k-points): 25 s (bands at 25 k-points) and 46 s (bands at 56 k-points) on 16 vCPUs.", "Together these used 32 vCPU-minutes."]}}